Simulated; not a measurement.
{"material": "amorphous SiO₂/largely crystalline HfO₂ with an oxide layer of Mg, at 3.6×10¹⁴ cations/cm²", "family": "thinner and thicker dipole layers between amorphous silica and largely crystalline hafnia", "design": {"dopant": "Mg", "codopant": null, "share": 50, "cations": 4}, "added_cations_1e14_per_cm2": {"Mg": 3.63}, "method": "Learned potentials made this structure. NEP89 quenched the two films, and PET-MAD relaxed them, and then, with every mass set to 25 u, melted the middle of the stack at 5000 K, held it at 3200 K for 4.5 ps, cooled it to 1400 K in 9 ps and then to 100 K, and relaxed it. r²SCAN at 500 eV (PAW, Γ point, dipole correction) then relaxed it for up to 12 steps, towards 0.12 eV/Å. Atoms tagged 0 stayed where the potentials put them, and those tagged 2 moved as one body. The undoped stacks' and crystalline oxides' values were calculated beforehand in the DFT code, with the same PAW files. A threshold shift is the vacuum step of a blank, which is the same stack with a layer of HfO₂, less this stack's. The blank's layer has as many cations as this one. What HSE06 adds to the blank is taken from a blank with eight. No cell was tested for whether bonds still join the silica to the hafnia.", "check_against_measurements": "At this dose the method failed its check. With La, Al and Y, mean shifts from the blank were 0.165 V off, where predicting no shift gives 0.166, though the three came out in the measured order. From the stack with no layer, which wasn't the check's zero, they were 0.05 V off. The measured values were interpolated or scaled from other doses, and the other elements and quantities are unchecked at this one. Measured with Mg alone, in other stacks: −0.2 V (Ritzenthaler et al., ICICDT 2015) and −0.5 V (Sato et al., VLSI Symposium 2008), both at unknown doses.", "limits": "There is no silicon channel, gate metal or fixed charge, and the layer was put at the interface by hand. The potentials have no explicit long-range electrostatics. PET-MAD's energies favour large dipoles more than r²SCAN's do, so it probably exaggerates differences between layers. The slab's free faces can set its gap. The melt's height is fixed by an assumed volume for each oxide, which the added thickness mostly repeats.", "note": "This is one small glass. Its step scatters from glass to glass by 0.6 to 1.2 V, depending on the layer, so only the mean of many is a prediction. A state's shares are as the DFT code divides it among the atoms, and another division would give other shares.", "zero_of_the_shifts": "The blank only adds HfO₂ to HfO₂, which should shift nothing, yet its vacuum step lies 0.21 ± 0.05 V from that of the stack with no layer, for an unknown cause. So the zero of these shifts is unsure by about that much, and those from the blank were mostly more negative than the measured ones.", "threshold_shift_of_all_cells_V": {"mean": -0.235, "standard_error": 0.078, "cells": 127, "mean_from_the_stack_with_no_layer": -0.021}, "r2SCAN": {"vacuum_step_hafnia_less_silica_eV": -2.559, "slab_gap_eV": 2.58, "highest_filled_state_shares": {"O": 0.94, "Si": 0.05, "Hf": 0.0, "Mg": 0.01}, "lowest_empty_state_shares": {"O": 0.4, "Si": 0.0, "Hf": 0.6, "Mg": 0.0}, "threshold_shift_V": 1.387, "largest_force_left_eV_per_angstrom": 0.101, "dopants": {"Mg": {"effective_coordination_number": 4.12, "oxygen_bond_angstrom": 2.009, "share_of_its_oxygens_on_Si": 0.41, "share_of_its_oxygens_on_Hf": 0.76}}, "Si_O_Si_bridges": 41, "oxygens_on_one_Si": 14, "O_O_bonds": 0}, "structure_from_the_learned_potentials": {"cell_angstrom": [10.5, 10.5, 27.0], "elements": "O Si O Si O O O Si O O Si Si O O Si Si O Si O Si O O O O O O Si O O Si Si O Si O O O O O O O O O Si O Si Si Si Si O O O O O O O O Si Si O O O O Si Si O O Si O O O O Si O O Hf O Hf O O O O O O O Hf Hf O Hf O O O O O O O O O O O Hf O Hf O O O Hf Hf O Hf O Hf O O O O Hf O O O O O Hf Hf Hf O Hf O Hf O O O O O Hf Hf O Hf Hf Hf O Hf O Hf O Mg Mg O Mg O O O Mg", "tags": "10011010111001110001011000111001110010000001100101111000100010110011111012112111111111122212211122222221211122212221212122211111222121122221112211111111", "positions_angstrom": [[2.478, 8.065, 13.905], [8.084, 5.656, 6.445], [2.458, 1.23, 7.642], [2.206, 1.785, 10.751], [4.126, 6.263, 9.81], [4.621, 7.228, 5.35], [3.67, 1.149, 10.514], [8.967, 0.831, 7.03], [4.111, 8.368, 11.978], [5.833, 7.952, 10.239], [5.128, 4.393, 12.476], [7.81, 8.662, 6.647], [7.625, 8.585, 8.28], [8.426, 7.41, 10.309], [4.688, 7.14, 11.051], [6.516, 9.107, 9.359], [8.011, 5.58, 8.074], [2.859, 3.557, 5.612], [8.404, 7.239, 6.118], [7.645, 4.429, 13.739], [5.014, 1.647, 7.088], [6.82, 4.732, 15.102], [2.191, 3.058, 9.744], [6.356, 9.006, 6.015], [0.539, 3.223, 7.81], [4.599, 8.04, 7.814], [4.958, 2.044, 10.975], [9.056, 5.05, 10.562], [5.088, 6.006, 12.195], [5.016, 5.669, 5.764], [3.93, 6.607, 8.24], [7.438, 9.844, 10.481], [1.288, 7.38, 9.158], [4.437, 3.894, 13.917], [9.648, 1.973, 6.081], [4.716, 5.544, 7.342], [1.082, 0.799, 10.23], [10.43, 6.488, 8.798], [6.643, 5.344, 5.68], [5.637, 10.237, 8.604], [2.336, 6.854, 7.998], [2.965, 3.714, 7.224], [6.07, 1.26, 8.235], [8.346, 5.725, 13.125], [8.568, 8.828, 11.06], [10.417, 3.417, 6.291], [4.815, 8.59, 6.284], [9.365, 9.929, 13.672], [9.85, 0.458, 8.324], [9.968, 9.563, 10.801], [5.122, 1.584, 12.524], [5.247, 10.316, 17.566], [1.894, 7.365, 10.614], [3.967, 4.629, 5.018], [7.546, 1.38, 7.588], [0.984, 8.976, 8.889], [3.837, 8.871, 13.505], [3.644, 0.997, 6.499], [3.87, 9.921, 6.069], [9.304, 4.615, 6.06], [4.515, 3.629, 11.19], [1.226, 3.705, 5.309], [8.948, 6.139, 9.36], [9.617, 5.516, 12.048], [8.76, 9.914, 6.242], [3.258, 1.998, 5.253], [0.195, 10.209, 9.476], [10.378, 7.622, 16.261], [5.975, 2.033, 9.687], [10.465, 4.207, 12.525], [8.369, 8.936, 12.703], [2.073, 2.758, 8.176], [10.134, 2.715, 16.384], [3.278, 9.008, 20.161], [8.288, 3.625, 16.475], [6.226, 4.694, 17.462], [1.526, 7.894, 20.446], [1.269, 5.089, 17.638], [1.517, 7.6, 18.413], [0.114, 10.176, 16.657], [8.592, 7.709, 18.372], [8.314, 9.786, 14.936], [7.148, 7.783, 16.22], [8.736, 5.369, 17.318], [3.506, 1.031, 17.651], [10.383, 6.419, 17.9], [5.102, 8.643, 14.499], [10.276, 10.481, 21.549], [8.525, 4.078, 21.975], [5.024, 4.078, 21.982], [3.986, 1.978, 15.864], [8.528, 1.273, 21.924], [1.528, 9.332, 21.973], [4.995, 7.342, 18.144], [1.752, 2.727, 14.74], [8.461, 2.524, 18.303], [10.275, 9.008, 20.16], [8.525, 9.33, 21.975], [5.025, 6.521, 21.925], [3.277, 5.228, 21.551], [10.273, 1.231, 19.964], [3.278, 10.478, 21.552], [1.523, 6.522, 21.918], [0.284, 9.23, 13.958], [1.522, 1.274, 21.922], [1.516, 8.774, 15.638], [10.194, 1.279, 17.773], [10.313, 6.89, 12.218], [6.776, 10.479, 21.551], [3.278, 3.758, 20.16], [8.524, 2.643, 20.449], [2.996, 7.451, 16.286], [6.772, 3.759, 20.162], [3.278, 1.232, 19.969], [5.026, 9.329, 21.978], [0.126, 2.633, 13.619], [6.77, 6.482, 19.969], [3.338, 10.413, 13.693], [6.773, 9.01, 20.159], [1.651, 2.03, 18.074], [10.276, 6.481, 19.965], [8.524, 7.894, 20.449], [6.774, 5.227, 21.553], [3.488, 1.862, 13.796], [3.545, 4.588, 16.763], [8.852, 8.967, 16.71], [5.007, 2.355, 18.328], [5.148, 3.73, 16.013], [1.529, 4.08, 21.975], [3.277, 6.482, 19.968], [5.029, 1.272, 21.927], [6.75, 2.287, 16.235], [8.527, 6.52, 21.919], [6.669, 1.152, 17.891], [6.868, 6.501, 17.789], [10.277, 3.756, 20.16], [5.026, 7.891, 20.45], [1.528, 2.643, 20.448], [10.277, 5.228, 21.548], [2.816, 10.006, 16.592], [3.072, 6.271, 17.806], [8.384, 0.023, 17.862], [5.025, 2.641, 20.452], [6.774, 1.233, 19.967], [1.27, 7.987, 12.313], [4.599, 8.718, 16.519], [8.772, 3.426, 14.392], [1.712, 3.503, 16.566], [6.67, 3.877, 12.594], [9.622, 0.947, 13.229], [1.948, 2.123, 12.324], [7.0, 8.363, 14.284]]}, "structure_after_r2SCAN": {"cell_angstrom": [10.5, 10.5, 27.0], "elements": "O Si O Si O O O Si O O Si Si O O Si Si O Si O Si O O O O O O Si O O Si Si O Si O O O O O O O O O Si O Si Si Si Si O O O O O O O O Si Si O O O O Si Si O O Si O O O O Si O O Hf O Hf O O O O O O O Hf Hf O Hf O O O O O O O O O O O Hf O Hf O O O Hf Hf O Hf O Hf O O O O Hf O O O O O Hf Hf Hf O Hf O Hf O O O O O Hf Hf O Hf Hf Hf O Hf O Hf O Mg Mg O Mg O O O Mg", "tags": "10011010111001110001011000111001110010000001100101111000100010110011111012112111111111122212211122222221211122212221212122211111222121122221112211111111", "positions_angstrom": [[2.692, 7.744, 13.834], [8.084, 5.656, 6.445], [2.458, 1.23, 7.642], [2.273, 1.666, 10.673], [4.112, 6.136, 9.79], [4.621, 7.228, 5.35], [3.728, 1.034, 10.387], [8.967, 0.831, 7.03], [4.305, 8.174, 11.924], [5.891, 7.754, 10.089], [5.259, 4.185, 12.463], [7.81, 8.662, 6.647], [7.625, 8.585, 8.28], [8.443, 7.295, 10.327], [4.824, 6.939, 10.991], [6.474, 9.05, 9.332], [8.011, 5.58, 8.074], [2.859, 3.557, 5.612], [8.404, 7.239, 6.118], [7.814, 4.108, 13.655], [5.014, 1.647, 7.088], [7.014, 4.34, 15.047], [2.224, 2.998, 9.752], [6.356, 9.006, 6.015], [0.539, 3.223, 7.81], [4.599, 8.04, 7.814], [5.009, 1.893, 10.924], [9.111, 4.902, 10.481], [5.254, 5.795, 12.133], [5.016, 5.669, 5.764], [3.93, 6.607, 8.24], [7.322, 9.712, 10.563], [1.288, 7.384, 9.145], [4.628, 3.623, 13.913], [9.648, 1.973, 6.081], [4.716, 5.544, 7.342], [1.08, 0.749, 10.223], [10.43, 6.488, 8.798], [6.643, 5.344, 5.68], [5.637, 10.237, 8.604], [2.336, 6.854, 7.998], [2.965, 3.714, 7.224], [6.07, 1.26, 8.235], [8.506, 5.424, 13.091], [8.538, 8.737, 11.015], [10.417, 3.417, 6.291], [4.815, 8.59, 6.284], [9.547, 9.612, 13.64], [9.85, 0.458, 8.324], [9.88, 9.546, 10.73], [5.214, 1.333, 12.426], [5.492, 9.844, 17.449], [1.943, 7.374, 10.576], [3.967, 4.629, 5.018], [7.546, 1.38, 7.588], [0.984, 8.976, 8.889], [4.016, 8.613, 13.45], [3.644, 0.997, 6.499], [3.87, 9.921, 6.069], [9.304, 4.615, 6.06], [4.532, 3.444, 11.234], [1.226, 3.705, 5.309], [8.973, 6.064, 9.352], [9.746, 5.235, 11.966], [8.76, 9.914, 6.242], [3.258, 1.998, 5.253], [0.172, 10.189, 9.461], [10.613, 7.136, 16.131], [6.047, 2.017, 9.681], [10.552, 3.87, 12.369], [8.496, 8.7, 12.669], [2.073, 2.758, 8.176], [10.336, 2.204, 16.225], [3.538, 8.484, 20.025], [8.501, 3.156, 16.351], [6.529, 4.177, 17.397], [1.786, 7.37, 20.31], [1.515, 4.618, 17.529], [1.757, 7.134, 18.274], [0.369, 9.682, 16.586], [8.839, 7.216, 18.241], [8.517, 9.45, 14.921], [7.382, 7.339, 16.089], [8.992, 4.898, 17.173], [3.755, 0.565, 17.535], [10.628, 5.932, 17.761], [5.286, 8.356, 14.434], [10.537, 9.957, 21.413], [8.785, 3.554, 21.839], [5.284, 3.554, 21.846], [4.158, 1.562, 15.774], [8.788, 0.749, 21.788], [1.788, 8.808, 21.837], [5.251, 6.856, 18.018], [1.937, 2.48, 14.649], [8.7, 2.036, 18.174], [10.536, 8.484, 20.024], [8.785, 8.806, 21.839], [5.286, 5.997, 21.789], [3.538, 4.704, 21.415], [10.533, 0.707, 19.828], [3.538, 9.954, 21.416], [1.783, 5.998, 21.782], [0.445, 8.858, 13.909], [1.782, 0.75, 21.786], [1.746, 8.317, 15.576], [10.426, 0.806, 17.637], [10.499, 6.565, 12.188], [7.036, 9.955, 21.415], [3.539, 3.234, 20.024], [8.784, 2.119, 20.313], [3.244, 6.964, 16.155], [7.032, 3.235, 20.026], [3.538, 0.708, 19.833], [5.287, 8.805, 21.842], [0.315, 2.342, 13.522], [7.031, 5.958, 19.833], [3.468, 10.129, 13.658], [7.034, 8.486, 20.023], [1.884, 1.557, 17.971], [10.536, 5.957, 19.829], [8.785, 7.37, 20.313], [7.035, 4.703, 21.417], [3.629, 1.582, 13.709], [3.816, 4.11, 16.753], [9.102, 8.488, 16.592], [5.276, 1.862, 18.204], [5.391, 3.276, 15.946], [1.789, 3.556, 21.839], [3.537, 5.958, 19.832], [5.29, 0.748, 21.791], [6.975, 1.806, 16.098], [8.787, 5.996, 21.783], [6.929, 0.653, 17.749], [7.13, 6.014, 17.64], [10.537, 3.232, 20.024], [5.286, 7.367, 20.314], [1.788, 2.119, 20.312], [10.537, 4.704, 21.412], [3.058, 9.52, 16.537], [3.322, 5.81, 17.687], [8.64, -0.475, 17.772], [5.285, 2.117, 20.316], [7.035, 0.709, 19.831], [1.379, 7.747, 12.329], [4.823, 8.259, 16.423], [8.942, 3.082, 14.274], [1.976, 3.045, 16.5], [6.796, 3.627, 12.513], [9.843, 0.627, 13.233], [2.094, 1.884, 12.278], [7.18, 8.056, 14.197]]}, "run_times": ["melt and quench of 2 cells with the learned potential PET-MAD, 64 runs (152 atoms): 2,771 to 5,399 s each on 4 vCPUs (AMD EPYC, Intel Xeon).", "r²SCAN relaxation, 128 runs (152 atoms): 72 to 537 s each on 16 vCPUs (AMD EPYC, Intel Xeon).", "HSE06 single point, 4 runs (152 atoms): 340 to 747 s each on 16 vCPUs (AMD EPYC, Intel Xeon)."]}